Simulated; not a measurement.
{"film": "amorphous Ga–Zn oxide (Ga:Zn = 2:1)", "defect": "one added H", "series": "Added H atoms in amorphous Ga–Zn oxide (Ga:Zn = 2:1), from site to site", "method": "Plane-wave PAW DFT in our DFT code, at the one k-point (¼, ¼, ¼) and at the film's own fixed lattice. r²SCAN found the structures, with the middle of a smooth cutoff at 330 eV in the searches and then at 540 eV. HSE06, DD-PBE0 and HISS are single points at those structures, at 510 eV. DD-PBE0 has 1/ε∞ = 0.313 of exact exchange, by the film's calculated ε∞, and HISS is a double range-separated hybrid. An even number of electrons was relaxed without spin, and then tested for a lower magnetic state in r²SCAN, but in the hybrids only at saddles with a narrow gap. \"HSE06, relaxed\" is no single point, but has each structure converged again in HSE06. At each charge DFT relaxed starting structures about the site, and for a full shell that stayed there a learned potential proposed more. The lowest form at the site was taken, which needn't be the lowest in the cell. Where hops were searched, it then settled, step by step, into any lower minimum that it reaches with its electrons kept, either over less than 0.2 eV or, if that minimum is no hop away, by a way no higher than its lowest hop. Values are for the settled form unless they say otherwise. H was searched throughout one sphere, of radius 3.5 Å about an O, so its forms lie at different places. At +1 it's a hydroxyl. At −1 it was searched as H⁻ on metal, and separately as a hydroxyl beside two electrons that metals trap within 4.2 Å of the H, and a level takes the lower of those in each method unless it says otherwise. That second search mostly began by drawing two metals together as the O between them made way. It had no learned potential, hops or settling, so how fast its form arises is unknown, and charge 0 wasn't started from it. A hop moves an O or H by over 1.5 Å to another site, or changes what an H is bonded to. It keeps any trapped electrons at every minimum and saddle on its way, and in r²SCAN has a barrier back of at least 0.15 eV. Its barrier is r²SCAN's highest saddle over the start, with no zero-point energy or correction for images. Where it has several, those within 0.1 eV of that one were tested too, and some lower ones, as where its prefactor is large. Its rate adds the waiting time over any of them that lengthens the wait by a quarter or more in some method. An untested one may still be the slowest. A rate is along that one way, and counts no time in any minimum but the start. A hop's end may fall further. A single hop may be undone, so these aren't the activation energies of diffusion. Climbing-image nudged elastic bands (NEBs) ran towards the likeliest neighbouring minima. A saddle was sought at each hump, and any that converged was relaxed down both sides, until saddles, or NEBs with no hump, joined the two ends, or a few rounds had run. The lowest hops found are given, with each sort of end in turn. Rates are from harmonic transition-state theory with quantum modes and no thermal expansion, times Skodje and Truhlar's tunnelling factor for a parabolic barrier. A prefactor is one saddle's rate divided by exp(−barrier/kT), so it includes the zero-point energy, which the barrier leaves out. Every method's rate has r²SCAN's prefactor, in which any other mode within 15 cm⁻¹ of zero counts as 15. The modes are the whole cell's, at the lower cutoff. Structures and charges are r²SCAN's. In, Ga and Zn count as bonded to O within 2.65, 2.35 and 2.5 Å, and to H within 2.45, 2.2 and 2.25. A bond to O is broken or made if it passes that by 0.15 Å on both sides. Coordinates are in Å from the O, the vacant site, the H or the middle of two H.", "film's_making": "The film is modelled by 8 cubic, periodic and stoichiometric cells of 168 atoms, with no surface and no hydrogen of their own. A learned potential cooled each from a melt, at 10 K/ps from 1,900 to 700 K, at no pressure. r²SCAN relaxed the cells to zero pressure, though a cube keeps a shear stress of about 1 GPa, and aged them: it put a vacancy (neutral, and +2) or a proton at each O, or a hydride beside each metal atom, relaxed, undid that and relaxed again, and kept any form that was over 0.04 eV lower with no O–O or metal–metal bond. A wider search can still find lower ones. A sputtered or ALD film isn't made so, and its structure may differ.", "known_errors": "At 34 sites r²SCAN's search was repeated with twice the effort and another seed. Of their 50 lowest barriers, 37 stayed within 0.05 eV. The rest moved by a median of 24%, and three several-fold, mostly as the defect began in another form. At the full cutoff and with opposite finite differences, 12 hops' r²SCAN prefactors moved by 0.08 of a decade (root mean square; 20%), but the harmonic approximation itself wasn't tested. Converged again in cells eight times as large, in r²SCAN at the lower cutoff, 61 barriers moved by 0.10 eV (root mean square; 12% of their mean), and most where the defect rearranges the film widely. Nine more had saddles whose filled level lay over r²SCAN's conduction edge or within 0.3 eV of it, and at least four of those ionised. Even with their electrons kept at the defect, the nine fell by 25% on average (17% in HSE06 at those structures), and two by over 75%. At the same structures, 31 r²SCAN barriers differed in VASP by 0.05 eV (root mean square; 6%). Against the RPA at the same structures, 36 barriers of defects with H were on average 12% lower in r²SCAN, and 7 to 8% in HSE06 and DD-PBE0, while HISS's scattered by 12%. For 24 of bare vacancies, the root mean square difference was 5% in HSE06 and DD-PBE0, 10% in r²SCAN and 14% in HISS. ", "lab_check": "We found no measurement of single hops in a film, or of H⁻'s, so only H⁺'s long-range diffusion was tested. For H⁺ in crystalline In₂O₃, HSE06's diffusivity at 450 °C was 6 times the measured one, within our bar of 30 times, but its activation energy was 44% (0.21 eV) too high, which misses our bar of 25%. In amorphous InGaZnO₄, HSE06's diffusivity (a geometric mean of eight cells) was off from four measured ones by a factor of 12 (from the logarithms' root mean square), within the bar of 30, being about 12 times too low at 100 °C and 19 times too high at 400. Its activation energy was 54% (0.44 eV) over the slope through those four, which misses the bar of 25%, and the other methods' were 46 to 68% over. The search was widened after the first comparison, in which HSE06 had a factor of 14 and 61%. The four are from one study, by way of a later paper's figure, of films rich in H whose ratio we took to be 1:1:1, and don't lie on one line: deuterium's slope up to 200 °C is 0.89 eV, and H's from 300 °C is 1.29. In crystalline ZnO, where we set no bar as measured slopes disagree, HSE06's diffusivity at 300 °C was about 85 times two measured ones, which traps may lower. Models of films' anneals and transistors' drift that were built on like calculations have missed their tests against measurements.", "cell": {"atoms": "Ga48 Zn24 O96", "side_Å": 12.8, "film's_density_g/cm³": 5.08}, "site": "cell 4, site 103, an O that was chosen at random, apart from its cell's others", "charges": [{"charge": "+1", "start": {"hydrogen_is": "a hydroxyl", "hydrogen": [{"nearest_O_Å": 0.98, "next_O_Å": 1.8, "between_those_O_Å": 2.69, "nearest_O's_metals": "Ga at 1.87 Å (5 O), Ga at 1.98 Å (5 O)", "Bader_charge_e": 0.63}]}, "search": "16 relaxations at neighbouring places, 20 NEBs and 26 saddles", "hops": [{"hop": "the proton moves to another O", "saddles_on_the_way": 1, "H_moves_Å": [1.69], "film's_change": {"furthest_move": "Zn by 0.66 Å", "move_over_0.5_Å": "1 Zn", "bonds_broken": "1 Zn–O", "bonds_made": "1 Zn–O"}, "saddle": {"its_unstable_mode_moves_most": "H", "hydrogen": [{"nearest_O_Å": 1.188, "next_O_Å": 1.29, "between_those_O_Å": 2.34, "nearest_O's_metals": "Ga at 1.90 Å (4 O), Ga at 2.04 Å (5 O), Zn at 2.05 Å (4 O)", "Bader_charge_e": 0.61}], "atoms_within_3.5_Å_of_the_moving_H_xyz": "H 0.00 0.00 0.00; O -0.46 -1.09 -0.09; O -0.19 1.14 0.59; Ga -1.16 -0.25 1.64; Zn -1.01 1.83 -1.36; Ga -1.60 -1.33 -1.59; O 0.87 1.77 -1.91; O 0.35 -0.75 2.63; Zn 0.85 -2.65 0.16; O -2.30 0.40 -1.80; Ga 0.72 2.60 1.41; O 2.47 -1.79 0.70; Ga 2.22 -0.79 2.19; O 2.81 0.95 1.78; Ga 1.53 0.57 -3.09", "imaginary_wavenumber_cm⁻¹": 1094}, "end": {"hydrogen_is": "a hydroxyl", "hydrogen": [{"nearest_O_Å": 0.981, "next_O_Å": 2.0, "between_those_O_Å": 2.58, "nearest_O's_metals": "Ga at 1.95 Å (4 O), Ga at 2.11 Å (5 O), Zn at 2.13 Å (4 O)", "Bader_charge_e": 0.61}]}, "end_over_the_start_eV": {"r²SCAN": 0.82, "HSE06": 0.84, "DD-PBE0": 0.86, "HISS": 0.89, "HSE06, relaxed": 0.84}, "barrier_eV": {"r²SCAN": 1.07, "HSE06": 1.12, "DD-PBE0": 1.17, "HISS": 1.26, "HSE06, relaxed": 1.12}, "barrier's_range_across_methods": {"eV": 0.19, "percent_of_their_mean": 16}, "zero-point_change_eV": -0.14, "rates": {"100 °C": {"prefactor_THz": 2600.0, "log10_of_the_rate_per_second": {"r²SCAN": 0.9, "HSE06": 0.3, "DD-PBE0": -0.4, "HISS": -1.7, "HSE06, relaxed": 0.3}, "range_in_decades": 2.6, "H's_rate_over_D's": 4.6}, "250 °C": {"prefactor_THz": 650.0, "log10_of_the_rate_per_second": {"r²SCAN": 4.5, "HSE06": 4.1, "DD-PBE0": 3.5, "HISS": 2.6, "HSE06, relaxed": 4.1}, "range_in_decades": 1.8, "H's_rate_over_D's": 3.0}, "400 °C": {"prefactor_THz": 330.0, "log10_of_the_rate_per_second": {"r²SCAN": 6.5, "HSE06": 6.2, "DD-PBE0": 5.8, "HISS": 5.1, "HSE06, relaxed": 6.2}, "range_in_decades": 1.4, "H's_rate_over_D's": 2.4}}}, {"hop": "the proton moves to another O", "saddles_on_the_way": 1, "H_moves_Å": [3.08], "film's_change": {"furthest_move": "Zn by 0.61 Å", "move_over_0.5_Å": "1 Zn", "bonds_made": "1 Zn–O"}, "saddle": {"its_unstable_mode_moves_most": "H", "hydrogen": [{"nearest_O_Å": 1.218, "next_O_Å": 1.27, "between_those_O_Å": 2.49, "nearest_O's_metals": "Ga at 1.88 Å (5 O), Zn at 2.06 Å (4 O), Zn at 2.21 Å (4 O)", "Bader_charge_e": 0.6}], "atoms_within_3.5_Å_of_the_moving_H_xyz": "H 0.00 0.00 0.00; O -0.55 0.81 -0.73; O 0.59 -0.91 0.68; Zn -0.28 -0.88 -1.87; Ga 1.56 0.27 1.74; Ga -1.38 1.82 0.62; O -0.13 1.22 2.07; O 2.12 1.33 0.19; O 1.63 -0.72 -1.87; Ga -0.14 -2.44 1.44; Ga 2.27 1.00 -1.63; O -2.82 0.81 1.16; Zn -0.65 1.65 -2.77; O -1.65 -2.24 -1.83; O -1.39 -1.56 2.60; Ga -0.74 0.00 3.39", "imaginary_wavenumber_cm⁻¹": 1033}, "end": {"hydrogen_is": "a hydroxyl", "hydrogen": [{"nearest_O_Å": 0.995, "next_O_Å": 1.67, "between_those_O_Å": 2.64, "nearest_O's_metals": "Ga at 1.90 Å (5 O), Zn at 2.11 Å (4 O), Zn at 2.19 Å (4 O)", "Bader_charge_e": 0.61}]}, "end_over_the_start_eV": {"r²SCAN": 0.22, "HSE06": 0.2, "DD-PBE0": 0.2, "HISS": 0.21, "HSE06, relaxed": 0.2}, "barrier_eV": {"r²SCAN": 1.14, "HSE06": 1.14, "DD-PBE0": 1.14, "HISS": 1.14, "HSE06, relaxed": 1.14}, "barrier's_range_across_methods": {"eV": 0.01, "percent_of_their_mean": 1}, "zero-point_change_eV": -0.09, "rates": {"100 °C": {"prefactor_THz": 540.0, "log10_of_the_rate_per_second": {"r²SCAN": -0.6, "HSE06": -0.7, "DD-PBE0": -0.7, "HISS": -0.7, "HSE06, relaxed": -0.7}, "range_in_decades": 0.1, "H's_rate_over_D's": 5.4}, "250 °C": {"prefactor_THz": 160.0, "log10_of_the_rate_per_second": {"r²SCAN": 3.3, "HSE06": 3.2, "DD-PBE0": 3.2, "HISS": 3.2, "HSE06, relaxed": 3.2}, "range_in_decades": 0.1, "H's_rate_over_D's": 3.1}, "400 °C": {"prefactor_THz": 88.0, "log10_of_the_rate_per_second": {"r²SCAN": 5.4, "HSE06": 5.4, "DD-PBE0": 5.4, "HISS": 5.4, "HSE06, relaxed": 5.4}, "range_in_decades": 0.1, "H's_rate_over_D's": 2.4}}}, {"hop": "the proton moves to another O", "saddles_on_the_way": 1, "H_moves_Å": [2.14], "film's_change": {"furthest_move": "Zn by 0.71 Å", "move_over_0.5_Å": "1 Zn and 1 O", "bonds_broken": "1 Zn–O", "bonds_made": "1 Zn–O"}, "saddle": {"its_unstable_mode_moves_most": "H", "hydrogen": [{"nearest_O_Å": 1.214, "next_O_Å": 1.32, "between_those_O_Å": 2.51, "nearest_O's_metals": "Ga at 1.89 Å (4 O), Zn at 1.97 Å (3 O), Zn at 2.03 Å (4 O)", "Bader_charge_e": 0.61}], "atoms_within_3.5_Å_of_the_moving_H_xyz": "H 0.00 0.00 0.00; O 0.74 -0.97 0.03; O -0.84 0.97 0.28; Ga 1.11 -0.68 1.86; O -1.90 -1.46 -0.33; Ga -2.10 -0.36 1.16; O -0.71 -0.83 2.32; Zn 1.93 -0.86 -1.53; O 1.88 1.00 1.55; Zn -0.36 -2.64 -0.28; Ga -0.10 2.52 1.17; Zn -1.83 1.64 -1.45; O -0.06 1.73 -2.29; O 3.14 0.46 -0.97", "imaginary_wavenumber_cm⁻¹": 1083}, "end": {"hydrogen_is": "a hydroxyl", "hydrogen": [{"nearest_O_Å": 0.976, "next_O_Å": 2.52, "between_those_O_Å": 2.81, "nearest_O's_metals": "Ga at 1.92 Å (4 O), Zn at 2.03 Å (4 O), Zn at 2.35 Å (5 O)", "Bader_charge_e": 0.6}]}, "end_over_the_start_eV": {"r²SCAN": 0.65, "HSE06": 0.65, "DD-PBE0": 0.63, "HISS": 0.62, "HSE06, relaxed": 0.65}, "barrier_eV": {"r²SCAN": 1.19, "HSE06": 1.24, "DD-PBE0": 1.24, "HISS": 1.28, "HSE06, relaxed": 1.24}, "barrier's_range_across_methods": {"eV": 0.09, "percent_of_their_mean": 8}, "zero-point_change_eV": -0.1, "rates": {"100 °C": {"prefactor_THz": 290.0, "log10_of_the_rate_per_second": {"r²SCAN": -1.5, "HSE06": -2.3, "DD-PBE0": -2.3, "HISS": -2.8, "HSE06, relaxed": -2.4}, "range_in_decades": 1.3, "H's_rate_over_D's": 5.4}, "250 °C": {"prefactor_THz": 80.0, "log10_of_the_rate_per_second": {"r²SCAN": 2.5, "HSE06": 2.0, "DD-PBE0": 1.9, "HISS": 1.6, "HSE06, relaxed": 1.9}, "range_in_decades": 0.9, "H's_rate_over_D's": 3.1}, "400 °C": {"prefactor_THz": 43.0, "log10_of_the_rate_per_second": {"r²SCAN": 4.8, "HSE06": 4.3, "DD-PBE0": 4.3, "HISS": 4.1, "HSE06, relaxed": 4.3}, "range_in_decades": 0.7, "H's_rate_over_D's": 2.4}}}]}, {"charge": "−1", "start": {"hydrogen_is": "H on metal", "hydrogen": [{"nearest_O_Å": 2.461, "its_metals": "Ga at 1.54 Å (3 O)", "Bader_charge_e": -0.39}]}, "search": "22 relaxations at neighbouring places, 21 NEBs and 24 saddles", "ionising": "It can give electrons to the conduction band, as it becomes a hydroxyl. In r²SCAN the lowest such way found has its top 1.32 eV over the start. That is only an upper bound, and has no rate, since the band lies well over its true edge at this k-point.", "hops": [{"hop": "H moves among the metals", "saddles_on_the_way": 1, "H_moves_Å": [2.39], "film's_change": {"furthest_move": "O by 1.68 Å", "move_over_0.5_Å": "7 O and 1 Zn", "bonds_broken": "2 Ga–O and 1 Zn–O", "bonds_made": "3 Ga–O and 2 Zn–O"}, "saddle": {"its_unstable_mode_moves_most": "H", "hydrogen": [{"nearest_O_Å": 2.463, "its_metals": "Ga at 1.60 Å (4 O), Ga at 2.03 Å (4 O)", "Bader_charge_e": -0.44}], "atoms_within_3.5_Å_of_the_moving_H_xyz": "H 0.00 0.00 0.00; Ga -1.24 -0.76 0.66; Ga 1.59 1.00 -0.77; O -2.16 1.01 0.61; O -0.36 -2.40 -0.59; O 0.49 0.95 -2.26; O 2.40 -0.69 -0.56; O 1.08 2.32 0.36; O -0.58 -0.93 2.40; Zn -0.73 2.29 1.12; Ga 1.50 -2.31 -0.99; O -2.09 -0.60 -2.32; Zn -2.64 1.29 -1.30; Zn 0.95 -2.13 2.47; O 0.08 1.81 2.92; Ga -1.21 -2.24 -2.32; O -2.77 -1.80 0.99", "imaginary_wavenumber_cm⁻¹": 128}, "end": {"hydrogen_is": "H on metal", "hydrogen": [{"nearest_O_Å": 2.519, "its_metals": "Ga at 1.56 Å (3 O)", "Bader_charge_e": -0.41}]}, "end_over_the_start_eV": {"r²SCAN": 0.47, "HSE06": 0.56, "DD-PBE0": 0.61, "HISS": 0.71, "HSE06, relaxed": 0.56}, "barrier_eV": {"r²SCAN": 0.68, "HSE06": 0.76, "DD-PBE0": 0.83, "HISS": 0.94, "HSE06, relaxed": 0.76}, "barrier's_range_across_methods": {"eV": 0.26, "percent_of_their_mean": 33}, "zero-point_change_eV": -0.07, "rates": {"100 °C": {"prefactor_THz": 80.0, "log10_of_the_rate_per_second": {"r²SCAN": 4.7, "HSE06": 3.6, "DD-PBE0": 2.7, "HISS": 1.2, "HSE06, relaxed": 3.7}, "range_in_decades": 3.5, "H's_rate_over_D's": 1.1}, "250 °C": {"prefactor_THz": 59.0, "log10_of_the_rate_per_second": {"r²SCAN": 7.2, "HSE06": 6.4, "DD-PBE0": 5.8, "HISS": 4.7, "HSE06, relaxed": 6.5}, "range_in_decades": 2.5, "H's_rate_over_D's": 1.0}, "400 °C": {"prefactor_THz": 51.0, "log10_of_the_rate_per_second": {"r²SCAN": 8.6, "HSE06": 8.0, "DD-PBE0": 7.5, "HISS": 6.7, "HSE06, relaxed": 8.0}, "range_in_decades": 2.0, "H's_rate_over_D's": 1.0}}}, {"hop": "from H on metal to a hydroxyl", "saddles_on_the_way": 1, "H_moves_Å": [2.63], "film's_change": {"furthest_move": "Zn by 0.79 Å", "move_over_0.5_Å": "1 Zn", "bonds_broken": "1 Zn–O", "bonds_made": "1 Ga–O and 1 Zn–O"}, "saddle": {"its_unstable_mode_moves_most": "H", "hydrogen": [{"nearest_O_Å": 1.41, "next_O_Å": 2.73, "between_those_O_Å": 3.42, "nearest_O's_metals": "Ga at 1.86 Å (4 O), Zn at 1.93 Å (4 O)", "its_metals": "Ga at 1.65 Å (3 O)", "Bader_charge_e": 0.02}], "atoms_within_3.5_Å_of_the_moving_H_xyz": "H 0.00 0.00 0.00; O -0.16 -0.32 1.36; Ga -1.28 0.10 -1.03; Zn 1.35 -1.52 1.36; O -1.87 1.89 -0.62; O -2.54 -1.06 -0.21; Ga -0.31 0.96 2.70; Zn -0.32 2.92 0.12; O 0.45 2.45 1.89; O 2.74 -0.12 -1.57; Ga 2.10 1.61 -1.82; O 2.26 -2.32 -0.23; O 0.26 -2.34 -2.25; O 1.50 2.84 -0.65; Ga 2.04 -1.80 -2.13; Zn -2.60 -1.42 1.79", "imaginary_wavenumber_cm⁻¹": 1180}, "end": {"hydrogen_is": "a hydroxyl", "hydrogen": [{"nearest_O_Å": 0.978, "next_O_Å": 2.12, "between_those_O_Å": 2.62, "nearest_O's_metals": "Ga at 2.00 Å (5 O), Zn at 2.09 Å (4 O), Ga at 2.14 Å (3 O)", "Bader_charge_e": 0.59}], "trapped_electrons": {"of_the_highest_filled_level": "Ga with 3 O has 38% (and gains 0.97 e)"}}, "end_over_the_start_eV": {"r²SCAN": 1.32, "HSE06": 1.4, "DD-PBE0": 1.53, "HISS": 1.76, "HSE06, relaxed": 1.39}, "barrier_eV": {"r²SCAN": 2.19, "HSE06": 2.34, "DD-PBE0": 2.46, "HISS": 2.64, "HSE06, relaxed": 2.34}, "barrier's_range_across_methods": {"eV": 0.45, "percent_of_their_mean": 19}, "zero-point_change_eV": -0.09, "rates": {"100 °C": {"prefactor_THz": 1500.0, "log10_of_the_rate_per_second": {"r²SCAN": -14.5, "HSE06": -16.4, "DD-PBE0": -18.0, "HISS": -20.5, "HSE06, relaxed": -16.4}, "range_in_decades": 6.1, "H's_rate_over_D's": 3.4}, "250 °C": {"prefactor_THz": 530.0, "log10_of_the_rate_per_second": {"r²SCAN": -6.4, "HSE06": -7.8, "DD-PBE0": -8.9, "HISS": -10.8, "HSE06, relaxed": -7.8}, "range_in_decades": 4.3, "H's_rate_over_D's": 2.1}, "400 °C": {"prefactor_THz": 350.0, "log10_of_the_rate_per_second": {"r²SCAN": -1.9, "HSE06": -3.0, "DD-PBE0": -3.8, "HISS": -5.3, "HSE06, relaxed": -3.0}, "range_in_decades": 3.4, "H's_rate_over_D's": 1.8}}, "notes": ["At the end, in r²SCAN, the highest filled level lies over the conduction edge or within 0.3 eV of it, so in a larger cell the band may take its electrons."]}]}], "note_on_the_runs": "A run of rough relaxations has up to four, with the time of all and the steps of the longest.", "run_times": ["rough r²SCAN relaxations of a search, in our DFT code, 10 runs (169 atoms): 256 to 756 s each on 4 vCPUs (AMD EPYC, Intel Xeon).", "rough r²SCAN bands, with their saddles and descents, in our DFT code, 41 runs (169 atoms): 153 to 13,360 s each on 4 vCPUs (AMD EPYC, Intel Xeon).", "r²SCAN saddle search and single point, in our DFT code, 6 runs (169 atoms): 301 to 1,059 s each on 8 vCPUs (Intel Xeon).", "single points in HSE06, DD-PBE0, HISS, with the search for lower states, in our DFT code, 10 runs (169 atoms): 634 to 2,266 s each on 16 vCPUs (AMD EPYC, Intel Xeon).", "HSE06 saddle search and single point, in our DFT code, 5 runs (169 atoms): 443 to 954 s each on 16 vCPUs (AMD EPYC, Intel Xeon).", "r²SCAN relaxation and single point, in our DFT code, 5 runs (169 atoms): 175 to 508 s each on 8 vCPUs (AMD EPYC, Intel Xeon).", "HSE06 relaxation and single point, in our DFT code, 5 runs (169 atoms): 563 to 1,145 s each on 16 vCPUs (AMD EPYC, Intel Xeon).", "the whole cell's rough r²SCAN force constants, by finite differences, in our DFT code, 7 runs (169 atoms): 12,116 to 23,211 s each on 4 vCPUs (AMD EPYC, Intel Xeon)."]}